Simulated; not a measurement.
{"formula": "Nd3FeGaSe7", "space_group": "P6_3", "property": "surface energy and band edges", "of": {"face": "(1 1 -2 0)", "termination": "Nd, with Nd at 0.62 Å and Se at 0.72 Å beneath it as cut"}, "method": {"name": "r²SCAN on a slab, with HSE06 for the band edges that are marked so", "program": "our DFT code", "known_error": "Magnets with a gap are untested, and on ten faces of other crystals ionisation energies were on average 0.8 eV too low in r²SCAN and 0.4 eV off in HSE06, and up to 1.7 and 1.1 too low."}, "notes": ["The slab was started in the crystal's magnetic order, and no other was tried at the face.", "The moments are sizes, for each element's outermost atoms, however deep those lie. Each is within a sphere whose radius is about 0.4 of its atom's shortest bond, so a change in that bond at the face changes the value by that alone.", "The cut isn't flat, but goes round some atoms.", "The cut breaks 12.0 Nd–Se (2.97 to 3.23 Å) bonds per nm², for the two new faces together.", "The slab's atoms weren't shaken in DFT, so any distortion that orders the orbitals at the face may have been missed. In our tests with a U on six faces whose ions have a choice of orbitals, shaking lowered two surface energies, by 12 and 23%.", "The band edges leave out the 4f levels of Nd, which may really lie in the gap and set the ionisation energy or the affinity.", "The slab is bare and stoichiometric. A learned potential (PET-OMat) chose its cut and starting positions, from which r²SCAN relaxed it, with its middle held. A reconstruction may have been missed.", "The remaining notes are on the crystal's structure and ground state.", "Nd is calculated as trivalent, with its 4f electrons held in the core, so their moment and levels are left out. Its PAW file is pslibrary's, regenerated with an added f projector that was set by agreement with VASP.", "r²SCAN can choose the wrong magnetic order, or give one to a crystal that really has none."], "caution": "The crystal's structure or ground state is in some doubt; see the notes after the results.", "values": {"surface_energy_J_per_m2": 0.69, "ionisation_energy_eV": 3.65, "electron_affinity_eV": 2.9, "ionisation_energy_hse06_eV": 4.53, "electron_affinity_hse06_eV": 2.18, "gap_at_face_eV": 0.75, "tensile_surface_stress_averaged_over_directions_N_per_m": 0.5, "outer_atoms_move_out_from_slab_middle_A": {"Nd": -0.43}, "moment_within_spheres_of_topmost_atoms_μB": {"Fe": 3.4}, "their_moment_within_spheres_in_the_crystal_μB": {"Fe": 3.39}}, "structure": {"cell": {"a": 10.313, "c": 6.507}, "sites": [["Nd", "6c", 0.158, 0.3762, 0], ["Fe", "2a", 0, 0, 0.319], ["Ga", "2b", "1/3", "2/3", 0.4186], ["Se", "2b", "1/3", "2/3", 0.7847], ["Se", "6c", 0.088, 0.5654, 0.2718], ["Se", "6c", 0.1019, 0.2365, 0.5787]], "relaxed_in": "r²SCAN", "starting_structure": "a measured one from the Crystallography Open Database", "slab": {"atoms": 96, "thickness_A": 20.5, "surface_cell": {"a": 6.51, "b": 17.95, "gamma": 90.0}}}, "ground_state": {"method": "r²SCAN", "program": "our DFT code", "energy_above_hull_meV_per_atom": 4, "magnetic_order_without_4f_moments": "antiferromagnetic", "kind_of_order_is_decided_in_this_method": false}, "notes_on_the_results": {"notes": ["The remaining notes are on the crystal's structure and ground state.", "The magnetic order is undecided, since the states that were compared may fill their orbitals differently.", "A distortion to a lower symmetry strains the crystal by up to 0.5% and shifts atoms by up to 0.04 Å, which is averaged out in the structure that is given.", "Without a U, the gap in r²SCAN of a compound with moments on an open d shell can be several times too narrow."]}, "run_times": {"this_property": ["The learned potential PET-OMat, first guess at the structure, which DFT may not use (48 atoms): 11 s on 4 vCPUs (AMD EPYC).", "The learned potential PET-OMat, screening and relaxations of candidate slabs, 4 runs (at most 96 atoms): from 2.3 min (1 face) to 6.2 min (8 faces) on 16 vCPUs (AMD EPYC), summing to 14 min.", "Our DFT code, r²SCAN single point, 15 runs (spin-polarised): from 70 s (48 atoms, 3 k-points, cell with vacuum) to 33 min (144 atoms, 6 k-points, cell with vacuum) on 16 vCPUs, summing to 2.6 h.", "Our DFT code, r²SCAN single point, 2 runs (spin-polarised): 37 min (48 atoms, 195 k-points) and 46 min (144 atoms, 15 k-points, cell with vacuum) on 32 vCPUs (Intel Xeon).", "Our DFT code, r²SCAN single point, out of memory, 2 runs (144 atoms, 24 k-points, spin-polarised, cell with vacuum): 16 to 31 s each on 16 vCPUs (Intel Xeon).", "Our DFT code, r²SCAN relaxation in a fixed cell, 4 runs (spin-polarised, cell with vacuum): from 5.4 min (48 atoms, 12 k-points, 6 steps) to 15 min (96 atoms, 8 k-points, 5 steps) on 16 vCPUs, summing to 44 min.", "Our DFT code, r²SCAN relaxation in a fixed cell (96 atoms, 12 k-points, spin-polarised, cell with vacuum, 7 steps): 15 min on 32 vCPUs (Intel Xeon).", "Our DFT code, r²SCAN single point with band energies, 4 runs (spin-polarised): from 52 s (24 atoms, 12 k-points, bands at 1 k-point) to 38 min (96 atoms, 15 k-points, bands at 17 k-points, cell with vacuum) on 16 vCPUs (Intel Xeon), summing to 74 min.", "Our DFT code, HSE06 single point with band energies, 2 runs (24 atoms, 12 k-points, spin-polarised): 17 min (bands at 1 k-point) and 22 min (bands at 2 k-points) on 32 vCPUs (Intel Xeon).", "Our DFT code, HSE06 single point, with its SCF unconverged, 2 runs (48 atoms, 6 k-points, spin-polarised, cell with vacuum): 32 to 63 min each on 32 vCPUs (Intel Xeon).", "Our DFT code, HSE06 single point (48 atoms, 3 k-points, spin-polarised, cell with vacuum): 2.5 h on 32 vCPUs (Intel Xeon).", "Together these used 282 vCPU-hours.", "These runs were for 7 cuts of its faces together."]}}